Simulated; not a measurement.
{"formula": "Ni2As2O7", "space_group": "C2/m", "property": "Raman spectrum", "method": {"name": "harmonic modes at Γ, from force constants by displacements in r²SCAN+U, and Raman tensors by perturbation theory in PBEsol, with Placzek's formula for a powder's areas at 532 nm and 300 K, off resonance", "program": "The DFT code, with our own scripts for the modes, their symmetries and their areas", "known_error": "In our tests on 11 magnets with a gap, ten of them with a U, half of 62 measured Raman lines were met within 1.2%, and nine in ten within 3.8%; none of those crystals had an imaginary mode at Γ."}, "notes": ["Strongest means of largest area. Widths aren't calculated, and a narrow line may stand taller.", "At third order the DFT code takes a magnet only in a GGA without a U, whose gap is usually far too narrow, and the response may then be several times too large. So the lines' areas, the permittivity and any longitudinal frequency are unsettled, and nothing that rests on them counts as a value.", "Only a few kinds of bond are examined in naming a mode's motion, so it may also stretch others.", "Scattering by magnons is left out.", "Wavevectors q are in the reciprocal axes of the conventional cell. After ≡ comes the shortest equivalent one.", "The remaining notes are on the crystal's structure and ground state.", "A real form can lie above another if it is made at high pressure or temperature. DFT can also misrank two forms, as r²SCAN puts rutile above anatase, and hcp Co above bcc.", "In our tests on oxides of divalent Mn or Ni, the gap in r²SCAN with a U was mostly too narrow, by up to 1.8 eV.", "r²SCAN+U can choose the wrong magnetic order, or give one to a crystal that really has none."], "caution": "Some of these results are doubtful; see the notes after them.", "structure": {"cell": {"a": 6.466, "b": 8.506, "c": 4.752, "beta": 101.93}, "sites": [["Ni", "4g", 0, 0.3123, 0], ["As", "4i", 0.2381, 0, 0.4014], ["O", "2c", 0, 0, 0.5], ["O", "4i", 0.402, 0, 0.7286], ["O", "8j", 0.2385, 0.1668, 0.2131]], "relaxed_in": "r²SCAN+U (U = 2.4 eV on Ni)", "starting_structure": "a calculated one from the Materials Project"}, "values": {"lines_allowed_by_symmetry": 15, "strongest_line_cm-1": null, "strongest_line_percent_of_area": null, "strongest_line_efficiency_1e-9_per_cm_per_sr": null, "total_efficiency_1e-9_per_cm_per_sr": null, "lines": [{"frequency_cm-1": 152, "symmetry": "Bg", "area_percent_of_strongest": null, "kinetic_energy_and_motion": "O 43%, As 43%; turns As₂O₇ groups"}, {"frequency_cm-1": 166, "symmetry": "Bg", "area_percent_of_strongest": null, "kinetic_energy_and_motion": "Ni 98%"}, {"frequency_cm-1": 192, "symmetry": "Bg", "area_percent_of_strongest": null, "kinetic_energy_and_motion": "Ni 67%, O 33%"}, {"frequency_cm-1": 194, "symmetry": "Ag", "area_percent_of_strongest": null, "kinetic_energy_and_motion": "Ni 58%, As 28%"}, {"frequency_cm-1": 260, "symmetry": "Ag", "area_percent_of_strongest": null, "kinetic_energy_and_motion": "O 39%, Ni 35%, As 26%; turns As₂O₇ groups"}, {"frequency_cm-1": 323, "symmetry": "Bg", "area_percent_of_strongest": null, "kinetic_energy_and_motion": "O 52%, As 31%, Ni 17%; turns As₂O₇ groups"}, {"frequency_cm-1": 326, "symmetry": "Ag", "area_percent_of_strongest": null, "kinetic_energy_and_motion": "As 53%, O 46%"}, {"frequency_cm-1": 342, "symmetry": "Ag", "area_percent_of_strongest": null, "kinetic_energy_and_motion": "O 74%, As 22%; bends As₂O₇ groups"}, {"frequency_cm-1": 367, "symmetry": "Bg", "area_percent_of_strongest": null, "kinetic_energy_and_motion": "O 94%; bends As₂O₇ groups"}, {"frequency_cm-1": 369, "symmetry": "Ag", "area_percent_of_strongest": null, "kinetic_energy_and_motion": "O 77%, As 22%; bends As₂O₇ groups"}, {"frequency_cm-1": 457, "symmetry": "Bg", "area_percent_of_strongest": null, "kinetic_energy_and_motion": "O 93%; bends As₂O₇ groups"}, {"frequency_cm-1": 505, "symmetry": "Ag", "area_percent_of_strongest": null, "kinetic_energy_and_motion": "O 69%, As 30%; bends As₂O₇ groups"}, {"frequency_cm-1": 835, "symmetry": "Ag", "area_percent_of_strongest": null, "kinetic_energy_and_motion": "O 90%; stretches As–O"}, {"frequency_cm-1": 860, "symmetry": "Ag", "area_percent_of_strongest": null, "kinetic_energy_and_motion": "O 91%; stretches As–O"}, {"frequency_cm-1": 869, "symmetry": "Bg", "area_percent_of_strongest": null, "kinetic_energy_and_motion": "O 82%, As 18%; stretches As–O antisymmetrically"}], "optical_modes_by_where_symmetry_allows_them": {"Raman": "8Ag + 7Bg", "infrared": "6Au + 9Bu"}, "mean_electronic_permittivity_in_PBEsol": null}, "ground_state": {"method": "r²SCAN+U", "program": "dft", "energy_above_hull_meV_per_atom": 34, "magnetic_order": "antiferromagnetic"}, "notes_on_the_results": {"notes": ["By the unsettled areas, the line of largest area, at 860 cm⁻¹ and of symmetry Ag, has an efficiency of 2216 × 10⁻⁹ per cm and steradian, and 38% of the area of all the lines. Together, they have 5861 × 10⁻⁹ per cm and steradian.", "The line at 835 cm⁻¹ is 88% as strong as the strongest, so a small error could make them change places.", "In the vibration at 860 cm⁻¹, with the largest move of an atom taken as 0.1 Å, the first-order changes of length include −0.04 to +0.11 Å for As–O (1.68 to 1.70 Å long, and changing most at 1.68) and −0.07 to +0.01 Å for Ni–O (2.07 to 2.15 Å long, and changing most at 2.07).", "For the three strongest lines by the unsettled areas, the sites with at least 15% of the kinetic energy are: O3 (89%) in the Ag line at 860 cm⁻¹; O2 (85%) in the Ag line at 835 cm⁻¹; O3 (42%), As (30%) and O2 (28%) in the Ag line at 505 cm⁻¹. An element's sites are numbered in the structure's order.", "With a least direct gap of only 1.21 eV in PBEsol, the Raman strengths are rough, and in our test a gap of 1.2 eV gave ZnO the wrong strongest line. They grow fast as a gap narrows, so any error in the gap shows in them, and a laser of 2.33 eV that is near the real gap, or above it, gives other strengths, by resonance.", "An imaginary frequency means that in r²SCAN+U the crystal would distort along that vibration. Moving the atoms along the vibration at 90i cm⁻¹ would lower the space group to Cm.", "An imaginary mode, Bu at 90i cm⁻¹, isn't Raman-active, and so isn't among the lines.", "Its harmonic spectrum, by frozen waves, has a mode of 96i cm⁻¹ at q = (1, 0, 1/2) ≡ (0, 1, 1/2), so the crystal may distort at 0 K, and all of this is for the undistorted structure.", "The remaining notes are on the crystal's structure and ground state.", "Another structure of this formula, a measured one (COD 2104873) in space group P1, lies 9 meV per atom below the crystal."]}, "run_times": {"this_property": ["r²SCAN+U finite-difference Γ-point phonons with their ground state (22 atoms, 45 k-points, spin-polarised): 19 min on 16 vCPUs (AMD EPYC).", "PBEsol single point (22 atoms, 45 k-points, spin-polarised): 18 s on 4 vCPUs (AMD EPYC).", "PBEsol single point (22 atoms, 144 k-points, spin-polarised): 20 s on 16 vCPUs (Intel Xeon).", "PBEsol DFPT Raman tensors and χ⁽²⁾ with their ground state (22 atoms, 75 k-points, 144-point k-mesh for the field's response in a reduced basis, spin-polarised): 50 min on 16 vCPUs (AMD EPYC).", "PBEsol single point with band energies, 3 runs (22 atoms, 144 k-points, spin-polarised): from 13 s (bands at 15 k-points) to 29 s (bands at 91 k-points) on 16 vCPUs (AMD EPYC), summing to 62 s.", "Together these used 19 vCPU-hours."]}}